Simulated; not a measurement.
{"formula": "Hf2CoCuSn2", "space_group": "P3m1", "property": "plasma frequency and Fermi velocity", "method": {"name": "r²SCAN", "program": "The DFT code and BoltzTraP2 26.3.1", "known_error": "In our tests on 28 metals, its plasma frequencies missed the measured ones by 13% in the median and were mostly too high, most of all in the magnets Fe and FeSn, at 1.7 and 2.6 times the measured."}, "notes": ["BoltzTraP2 interpolated the bands from 606 irreducible k-points. The sums over the Fermi surface are at 300 K, without spin–orbit coupling. The plasma frequency is Drude's, unscreened. All electrons are taken to have one mean free path λ, which isn't calculated. Correlations that make electrons heavier are left out.", "The remaining notes are on the crystal's structure and ground state.", "r²SCAN puts the magnetic metals Cr, Fe and Co too low in energy beside many of their compounds, so one that has been made can seem unstable, most of all where that element is among its competing phases."], "caution": "Some of these results are doubtful; see the notes after them.", "values": {"plasma_frequency_eV": 1.03, "rms_fermi_velocity_1e5_m_per_s": 2.52, "resistivity_times_mean_free_path_1e-16_ohm_m2": 162, "lowest_plasma_frequency_eV": 0.62, "highest_plasma_frequency_eV": 1.18, "resistivity_times_mean_free_path_along_best_axis_1e-16_ohm_m2": 135, "resistivity_times_mean_free_path_along_worst_axis_1e-16_ohm_m2": 270}, "structure": {"cell": {"a": 4.316, "c": 6.784}, "sites": [["Hf", "1a", 0, 0, 0], ["Hf", "1a", 0, 0, 0.479], ["Co", "1b", "1/3", "2/3", 0.1361], ["Cu", "1c", "2/3", "1/3", 0.6401], ["Sn", "1b", "1/3", "2/3", 0.7513], ["Sn", "1c", "2/3", "1/3", 0.2411]], "relaxed_in": "r²SCAN", "starting_structure": "a calculated one from the Materials Project"}, "ground_state": {"method": "r²SCAN", "program": "dft", "energy_above_hull_meV_per_atom": 9, "magnetic_order": "none"}, "notes_on_the_results": {"notes": ["The plasma frequency is 1.18 eV in the ab plane and 0.62 along c, with a root mean square of 1.03. On their own k-mesh, these sums have 0.12 states per eV and atom at the Fermi level.", "The resistivity times λ is 135 × 10⁻¹⁶ Ω m² in the ab plane and 270 along c, with a harmonic mean of 162.", "In this method it has few carriers, whose number rests on a slight overlap of the bands, so these figures are only rough.", "The remaining notes are on the crystal's structure and ground state.", "The ground state's bands, in r²SCAN, touch or overlap only slightly, and that functional can close a real gap."]}, "run_times": {"this_property": ["r²SCAN single point with band energies, 2 runs (6 atoms, 450 k-points): 24 s (bands at 94 k-points) and 35 s (bands at 238 k-points) on 4 vCPUs (AMD EPYC).", "r²SCAN single point with band energies, 3 runs (6 atoms, 450 k-points): from 16 s to 19 s (both of those: bands at 320 k-points) on 16 vCPUs (AMD EPYC), summing to 53 s.", "BoltzTraP2, band interpolation and Boltzmann transport, 3 runs (6 atoms, 3 bands): from 3 s (94 irreducible k-points) to 5 s (606 irreducible k-points) on 4 vCPUs (Intel Xeon), summing to 12 s.", "Together these used 19 vCPU-minutes."]}}